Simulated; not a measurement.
{"formula": "Cu3V4O12", "space_group": "Im-3", "property": "Bader charges", "method": {"name": "r²SCAN+U (U = 3 eV on Cu and 1 eV on V), with Bader's analysis of the density", "program": "our DFT code", "known_error": "In our tests on over 100 crystals, our DFT code's and VASP's mean charges of an element differed by 0.01 e in the median, and by about 0.3 e at most, in perchlorates, where our DFT code's match a calculation with all the electrons."}, "notes": ["A Bader charge is not an oxidation state: in a salt it's usually smaller, and in an alloy it also counts how the atoms share the space.", "Our own script averages the atoms' charges, and gives any maximum of the density on a bond between two like atoms of a non-metal or metalloid to those atoms.", "Electrons between the atoms, as in an electride, count as an atom's unless the density has a maximum there.", "The remaining notes are on the crystal's structure and ground state.", "r²SCAN+U can choose the wrong magnetic order, or give one to a crystal that really has none."], "caution": "The crystal's structure or ground state is in some doubt; see the notes after the results.", "structure": {"cell": {"a": 7.189}, "sites": [["Cu", "6b", 0, 0.5, 0.5], ["V", "8c", 0.25, 0.25, 0.25], ["O", "24g", 0, 0.189, 0.3046]], "relaxed_in": "r²SCAN+U (U = 3 eV on Cu and 1 eV on V)", "starting_structure": "a calculated one from the Materials Project"}, "values": {"mean_charges_e": {"Cu": 1.19, "V": 2.33, "O": -1.08}, "mean_basin_volumes_Å3": {"Cu": 8.9, "V": 6.4, "O": 11.1}}, "ground_state": {"method": "r²SCAN+U", "program": "our DFT code", "energy_above_hull_meV_per_atom": 67, "magnetic_order": "ferrimagnetic"}, "notes_on_the_results": {"notes": ["The remaining notes are on the crystal's structure and ground state.", "The crystal comes out as a metal with its U, which suits insulators: a U favours moments, and an order of charges or orbitals that would open a gap can be missed."]}, "run_times": {"this_property": ["Our DFT code, r²SCAN+U single point with Bader charges (19 atoms, 8×8×8 k-mesh, spin-polarised): 30 s on 16 vCPUs (AMD EPYC)."]}}